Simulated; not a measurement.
{"series": "on hydroxylated α-Al₂O₃(0001), with 15.3 bridging OH per nm²: AlCl₃ monomer loses one Cl after another, the first as it arrives from the gas", "what_changes": "the number of ligands already lost", "about": "These values are gathered from the members' own records, and the series may have further members that aren't given here. A pair of members is compared in the methods that have both. The methods disagree on it if two put it in opposite orders, each by more than any stated margin, and it's otherwise too close to tell if one is within that margin. Signs are counted likewise. A percentage is null where the mean size is within the margin. Agreement between methods doesn't show that they're right.", "quantities": [{"quantity": "the barrier from the lowest earlier minimum on the surface to the saddle, in eV", "methods_and_checks": ["Plane-wave PAW DFT on slabs in the DFT code, with no zero-point terms. A learned potential proposed the structures, r²SCAN+rVV10 converged them, and any other method is a single point on those. This sort of step missed our check against measurements. Against 4 measured apparent activation energies, of silanes with silica's OH and of water with Al–CH₃, with zero-point terms added, r²SCAN+rVV10 was off by 0.27 eV on average (31% of their mean size), and too low in 2. On the same structures the error was 0.26 eV (30%) in HSE06-D3(BJ), 0.28 eV (33%) in rev-vdW-DF2, 0.48 eV (56%) in RPBE. Of 5 differences over 0.3 eV between those cases, r²SCAN+rVV10 had the right sign in 3, and was off by 0.45 eV (55%) on average. One reference was measured in supercritical CO₂, and one is our slope through two measured rates. No barrier of a metal precursor, or on a nitride, was checked. As a rough test of energies, one molecule's ligand exchanges in r²SCAN+rVV10 released this share of a whole cycle's measured heat, which includes the film's condensation: 72% for Al₂O₃. RPBE has no dispersion term, so can put a state that dispersion binds, as it does a large adsorbed molecule, far too high. The methods' agreement is therefore also counted without it."], "members": [{"member": "0", "r²SCAN+rVV10": 1.12, "HSE06-D3(BJ)": 1.16, "rev-vdW-DF2": 1.04, "RPBE": 1.05, "ωB97M-V": 1.2}, {"member": "1", "r²SCAN+rVV10": 0.53, "HSE06-D3(BJ)": 0.55, "rev-vdW-DF2": 0.53, "RPBE": 0.55, "ωB97M-V": 0.62}, {"member": "2", "note": "Only a part of the step has a saddle."}], "agreement": {"margin": 0.03, "all methods but RPBE": {"on_each_member's_sign": {"agree": 2, "disagree": 0}, "on_each_pair's_order": {"agree": 1, "disagree": 0}}, "all methods": {"on_each_member's_sign": {"agree": 2, "disagree": 0}, "on_each_pair's_order": {"agree": 1, "disagree": 0}}, "HSE06-D3(BJ) against r²SCAN+rVV10": {"on_each_member's_sign": {"agree": 2, "disagree": 0}, "on_each_pair's_order": {"agree": 1, "disagree": 0}, "mean_difference": 0.03, "mean_absolute_difference_as_percent_of_the_mean_size": 3.6, "mean_absolute_difference_in_changes_between_members_as_percent_of_their_mean_size": 3.4}, "rev-vdW-DF2 against r²SCAN+rVV10": {"on_each_member's_sign": {"agree": 2, "disagree": 0}, "on_each_pair's_order": {"agree": 1, "disagree": 0}, "mean_difference": -0.04, "mean_absolute_difference_as_percent_of_the_mean_size": 4.8, "mean_absolute_difference_in_changes_between_members_as_percent_of_their_mean_size": 13.6}, "ωB97M-V against r²SCAN+rVV10": {"on_each_member's_sign": {"agree": 2, "disagree": 0}, "on_each_pair's_order": {"agree": 1, "disagree": 0}, "mean_difference": 0.085, "mean_absolute_difference_as_percent_of_the_mean_size": 10.3, "mean_absolute_difference_in_changes_between_members_as_percent_of_their_mean_size": 1.7}, "RPBE against r²SCAN+rVV10": {"on_each_member's_sign": {"agree": 2, "disagree": 0}, "on_each_pair's_order": {"agree": 1, "disagree": 0}, "mean_difference": -0.025, "mean_absolute_difference_as_percent_of_the_mean_size": 5.5, "mean_absolute_difference_in_changes_between_members_as_percent_of_their_mean_size": 15.3}}}, {"quantity": "the largest rise on the whole way from the reactants to the products, any desorption included, in eV", "methods_and_checks": ["Plane-wave PAW DFT on slabs in the DFT code, with no zero-point terms. A learned potential proposed the structures, r²SCAN+rVV10 converged them, and any other method is a single point on those. This sort of step missed our check against measurements. Against 4 measured apparent activation energies, of silanes with silica's OH and of water with Al–CH₃, with zero-point terms added, r²SCAN+rVV10 was off by 0.27 eV on average (31% of their mean size), and too low in 2. On the same structures the error was 0.26 eV (30%) in HSE06-D3(BJ), 0.28 eV (33%) in rev-vdW-DF2, 0.48 eV (56%) in RPBE. Of 5 differences over 0.3 eV between those cases, r²SCAN+rVV10 had the right sign in 3, and was off by 0.45 eV (55%) on average. One reference was measured in supercritical CO₂, and one is our slope through two measured rates. No barrier of a metal precursor, or on a nitride, was checked. As a rough test of energies, one molecule's ligand exchanges in r²SCAN+rVV10 released this share of a whole cycle's measured heat, which includes the film's condensation: 72% for Al₂O₃. RPBE has no dispersion term, so can put a state that dispersion binds, as it does a large adsorbed molecule, far too high. The methods' agreement is therefore also counted without it."], "members": [{"member": "0", "r²SCAN+rVV10": 1.38, "HSE06-D3(BJ)": 1.39, "rev-vdW-DF2": 1.23, "RPBE": 1.05, "ωB97M-V": 1.34}, {"member": "1", "r²SCAN+rVV10": 0.87, "HSE06-D3(BJ)": 0.89, "rev-vdW-DF2": 0.79, "RPBE": 0.55, "ωB97M-V": 0.83}, {"member": "2", "r²SCAN+rVV10": 2.16, "HSE06-D3(BJ)": 2.08, "rev-vdW-DF2": 2.0, "RPBE": 1.66, "ωB97M-V": 2.11}], "agreement": {"margin": 0.03, "all methods but RPBE": {"on_each_member's_sign": {"agree": 3, "disagree": 0}, "on_each_pair's_order": {"agree": 3, "disagree": 0}}, "all methods": {"on_each_member's_sign": {"agree": 3, "disagree": 0}, "on_each_pair's_order": {"agree": 3, "disagree": 0}}, "HSE06-D3(BJ) against r²SCAN+rVV10": {"on_each_member's_sign": {"agree": 3, "disagree": 0}, "on_each_pair's_order": {"agree": 3, "disagree": 0}, "mean_difference": -0.0167, "mean_absolute_difference_as_percent_of_the_mean_size": 2.5, "mean_absolute_difference_in_changes_between_members_as_percent_of_their_mean_size": 7.8}, "rev-vdW-DF2 against r²SCAN+rVV10": {"on_each_member's_sign": {"agree": 3, "disagree": 0}, "on_each_pair's_order": {"agree": 3, "disagree": 0}, "mean_difference": -0.13, "mean_absolute_difference_as_percent_of_the_mean_size": 8.8, "mean_absolute_difference_in_changes_between_members_as_percent_of_their_mean_size": 6.2}, "ωB97M-V against r²SCAN+rVV10": {"on_each_member's_sign": {"agree": 3, "disagree": 0}, "on_each_pair's_order": {"agree": 3, "disagree": 0}, "mean_difference": -0.0433, "mean_absolute_difference_as_percent_of_the_mean_size": 2.9, "mean_absolute_difference_in_changes_between_members_as_percent_of_their_mean_size": 0.8}, "RPBE against r²SCAN+rVV10": {"on_each_member's_sign": {"agree": 3, "disagree": 0}, "on_each_pair's_order": {"agree": 3, "disagree": 0}, "mean_difference": -0.383, "mean_absolute_difference_as_percent_of_the_mean_size": 26.1, "mean_absolute_difference_in_changes_between_members_as_percent_of_their_mean_size": 14.0}}}, {"quantity": "the reaction energy, in eV", "methods_and_checks": ["Plane-wave PAW DFT on slabs in the DFT code, with no zero-point terms. A learned potential proposed the structures, r²SCAN+rVV10 converged them, and any other method is a single point on those. This sort of step missed our check against measurements. Against 4 measured apparent activation energies, of silanes with silica's OH and of water with Al–CH₃, with zero-point terms added, r²SCAN+rVV10 was off by 0.27 eV on average (31% of their mean size), and too low in 2. On the same structures the error was 0.26 eV (30%) in HSE06-D3(BJ), 0.28 eV (33%) in rev-vdW-DF2, 0.48 eV (56%) in RPBE. Of 5 differences over 0.3 eV between those cases, r²SCAN+rVV10 had the right sign in 3, and was off by 0.45 eV (55%) on average. One reference was measured in supercritical CO₂, and one is our slope through two measured rates. No barrier of a metal precursor, or on a nitride, was checked. As a rough test of energies, one molecule's ligand exchanges in r²SCAN+rVV10 released this share of a whole cycle's measured heat, which includes the film's condensation: 72% for Al₂O₃. RPBE has no dispersion term, so can put a state that dispersion binds, as it does a large adsorbed molecule, far too high. The methods' agreement is therefore also counted without it."], "members": [{"member": "0", "r²SCAN+rVV10": -1.84, "HSE06-D3(BJ)": -2.03, "rev-vdW-DF2": -1.71, "RPBE": -0.88, "ωB97M-V": -1.89}, {"member": "1", "r²SCAN+rVV10": 0.79, "HSE06-D3(BJ)": 0.8, "rev-vdW-DF2": 0.71, "RPBE": 0.27, "ωB97M-V": 0.76}, {"member": "2", "r²SCAN+rVV10": 2.16, "HSE06-D3(BJ)": 2.08, "rev-vdW-DF2": 2.0, "RPBE": 1.66, "ωB97M-V": 2.11}], "agreement": {"margin": 0.03, "all methods but RPBE": {"on_each_member's_sign": {"agree": 3, "disagree": 0}, "on_each_pair's_order": {"agree": 3, "disagree": 0}}, "all methods": {"on_each_member's_sign": {"agree": 3, "disagree": 0}, "on_each_pair's_order": {"agree": 3, "disagree": 0}}, "HSE06-D3(BJ) against r²SCAN+rVV10": {"on_each_member's_sign": {"agree": 3, "disagree": 0}, "on_each_pair's_order": {"agree": 3, "disagree": 0}, "mean_difference": -0.0867, "mean_absolute_difference_as_percent_of_the_mean_size": 5.8, "mean_absolute_difference_in_changes_between_members_as_percent_of_their_mean_size": 5.0}, "rev-vdW-DF2 against r²SCAN+rVV10": {"on_each_member's_sign": {"agree": 3, "disagree": 0}, "on_each_pair's_order": {"agree": 3, "disagree": 0}, "mean_difference": -0.0367, "mean_absolute_difference_as_percent_of_the_mean_size": 7.7, "mean_absolute_difference_in_changes_between_members_as_percent_of_their_mean_size": 7.3}, "ωB97M-V against r²SCAN+rVV10": {"on_each_member's_sign": {"agree": 3, "disagree": 0}, "on_each_pair's_order": {"agree": 3, "disagree": 0}, "mean_difference": -0.0433, "mean_absolute_difference_as_percent_of_the_mean_size": 2.7, "mean_absolute_difference_in_changes_between_members_as_percent_of_their_mean_size": 0.5}, "RPBE against r²SCAN+rVV10": {"on_each_member's_sign": {"agree": 3, "disagree": 0}, "on_each_pair's_order": {"agree": 3, "disagree": 0}, "mean_difference": -0.02, "mean_absolute_difference_as_percent_of_the_mean_size": 41.3, "mean_absolute_difference_in_changes_between_members_as_percent_of_their_mean_size": 37.0}}}]}